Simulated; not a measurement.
{"formula": "Hf2FeCo", "space_group": "Fm-3m", "property": "magnetic moments under pressure", "method": {"name": "r²SCAN, from cells of slightly less and more volume with the shape and atoms relaxed, at 0 K", "program": "dft", "known_error": "In our tests of r²SCAN on three strongly magnetic metals, the net moment's fall with pressure was within 12% of the measured one in two of them, but three times too small in YFe₂, and in 29 crystals whose d ln m/d ln V was 1 or more, another meta-GGA found no magnetic order in half, and typically differed by a factor of two in the rest."}, "notes": ["The values leave out spin–orbit coupling.", "The remaining notes are on the crystal's structure and ground state.", "r²SCAN puts the magnetic metals Cr, Fe and Co too low in energy beside many of their compounds, so one that has been made can seem unstable, most of all where that element is among its competing phases.", "r²SCAN can give a metal moments that are too large, or that the real one lacks, and can choose the wrong order."], "values": {"log_moment_slope_with_log_volume": 2.14, "hydrostatic_bulk_modulus_GPa": 157}, "structure": {"cell": {"a": 6.307}, "sites": [["Hf", "8c", 0.25, 0.25, 0.25], ["Fe", "4a", 0, 0, 0], ["Co", "4b", 0.5, 0.5, 0.5]], "relaxed_in": "r²SCAN", "starting_structure": "a calculated one from the Alexandria database"}, "ground_state": {"method": "r²SCAN", "program": "dft", "energy_above_hull_meV_per_atom": 24, "magnetic_order": "ferromagnetic"}, "notes_on_the_results": {"notes": ["With 2% less and more volume (steps of 0.02 in ln V), and the shape and atoms relaxed, in the same magnetic order, the pressure changes by +3.26 and −3.00 GPa, which is a bulk modulus of 157 GPa.", "The integral of the spin density's size, which is 0.96 μB per atom, changes by −4.24% when squeezed and by +4.33% when stretched, so d ln m/d ln V is 2.14. The net moment changes by −0.008 and +0.005 μB per formula unit."]}, "run_times": {"this_property": ["r²SCAN relaxation in a fixed cell, 3 runs (4 atoms, 15×15×15 k-mesh, spin-polarised, 1 step): 10 to 16 s each on 16 vCPUs (AMD EPYC), summing to 38 s."]}}